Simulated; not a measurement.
{"formula": "C18H18FNO", "space_group": "P-1", "property": "band gap", "method": {"name": "HSE06, without phonons or spin–orbit coupling, but for the values that name the coupling", "program": "dft", "known_error": "In our tests on crystals of molecules or rare-gas atoms, HSE06's gap was 2 to 4.6 eV narrower than our G₀W₀'s and 3.8 narrower than one measured band gap, though 0.3 above one edge of absorption."}, "notes": ["Coordinates of k are in the reciprocal axes of the conventional cell."], "values": {"band_gap_eV": 4.11, "gap_type": "indirect", "valence_top_at": "Γ", "conduction_bottom_at": "zone-boundary point k = (0, 0, 0.5)", "least_direct_gap_eV": 4.14, "least_direct_gap_at": "zone-boundary point k = (0, 0, 0.5)", "band_gap_with_spin_orbit_eV": 4.11}, "structure": {"cell": {"a": 8.147, "b": 9.438, "c": 9.668, "alpha": 67.29, "beta": 80.05, "gamma": 79.12}, "sites": [["C", "2i", 0.0034, 0.0825, 0.1397], ["C", "2i", 0.0692, 0.2091, 0.0267], ["C", "2i", 0.1117, 0.9631, 0.2333], ["C", "2i", 0.1186, 0.1916, 0.6501], ["C", "2i", 0.1396, 0.326, 0.3645], ["C", "2i", 0.1755, 0.3153, 0.5045], ["C", "2i", 0.182, 0.9303, 0.845], ["C", "2i", 0.2009, 0.4385, 0.2325], ["C", "2i", 0.2408, 0.039, 0.6865], ["C", "2i", 0.24, 0.2147, 0.0065], ["C", "2i", 0.2557, 0.96, 0.573], ["C", "2i", 0.2734, 0.4192, 0.5097], ["C", "2i", 0.2847, 0.9731, 0.2085], ["C", "2i", 0.293, 0.7047, 0.7858], ["C", "2i", 0.3007, 0.5403, 0.238], ["C", "2i", 0.3375, 0.5291, 0.3775], ["C", "2i", 0.3501, 0.099, 0.0956], ["C", "2i", 0.3619, 0.8014, 0.6282], ["H", "2i", -0.0139, 0.3013, 0.9544], ["H", "2i", 0.0641, 0.2456, 0.3589], ["H", "2i", 0.118, 0.2344, 0.7412], ["H", "2i", 0.1327, 0.7431, 0.3848], ["H", "2i", 0.1303, 0.946, 0.5577], ["H", "2i", 0.1724, 0.4453, 0.1244], ["H", "2i", 0.168, 0.677, 0.7851], ["H", "2i", 0.2008, 0.9777, 0.9273], ["H", "2i", 0.2985, 0.4134, 0.6186], ["H", "2i", 0.31, 0.0329, 0.4626], ["H", "2i", 0.3477, 0.6275, 0.1347], ["H", "2i", 0.3649, 0.066, 0.6897], ["H", "2i", 0.3685, 0.881, 0.2804], ["H", "2i", 0.3635, 0.7393, 0.5528], ["H", "2i", 0.375, 0.5963, 0.8323], ["H", "2i", 0.4167, 0.6066, 0.3833], ["H", "2i", 0.4829, 0.1095, 0.0778], ["H", "2i", 0.4926, 0.8134, 0.6298], ["O", "2i", 0.2833, 0.783, 0.8879], ["N", "2i", 0.0486, 0.8404, 0.3524], ["F", "2i", 0.3027, 0.3382, 0.8942]], "relaxed_in": "r²SCAN+rVV10", "starting_structure": "a measured one from the Crystallography Open Database"}, "ground_state": {"method": "r²SCAN+rVV10", "program": "dft", "energy_above_hull_meV_per_atom": 190, "band_gap_eV": 3.25, "magnetic_order": "none"}, "notes_on_the_results": {"notes": ["Spin–orbit coupling doesn't change the gap in r²SCAN on this structure, and so is taken not to change HSE06's.", "The remaining notes are on the crystal's structure and ground state.", "Its volume ends 7% smaller than in the measured structure from which it began. The calculation leaves out thermal and zero-point expansion."]}, "run_times": {"this_property": ["HSE06 single point with band energies (78 atoms, 8 k-points, bands at 4 k-points): 35 s on 32 vCPUs (Intel Xeon).", "r²SCAN single point, 2 runs (78 atoms): 18 s (18 k-points) and 29 s (64 k-points) on 16 vCPUs (Intel Xeon).", "r²SCAN single point with band energies, 2 runs (78 atoms, 18 k-points): 23 s (bands at 14 k-points) and 34 s (bands at 68 k-points) on 16 vCPUs (Intel Xeon).", "r²SCAN+SOC single point with band energies (78 atoms, 18 k-points, with a search for the band edges over many further k-points): 49 s on 16 vCPUs (Intel Xeon).", "Together these used 59 vCPU-minutes.", "Of these, the runs added for a study of the band edges with spin–orbit coupling (methods run: r²SCAN, r²SCAN+SOC) used 41 vCPU-minutes.", "A calculation may also rest on runs that weren't added for it."]}}